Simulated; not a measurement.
{"series": "Selective deposition: a molecule's loss from a layer of BuPO₃H₂ [butylphosphonic acid] on each surface, by H₂ [hydrogen]", "what_changes": "the surface", "about": "These values are gathered from the members' own records, and the series may have further members that aren't given here. A pair of members is compared in the methods that have both. The methods disagree on it if two put it in opposite orders, each by more than any stated margin, and it's otherwise too close to tell if one is within that margin. Signs are counted likewise. A percentage is null where the mean size is within the margin. Agreement between methods doesn't show that they're right.", "quantities": [{"quantity": "the energy of the fastest reaction's top, from the reactants, in eV", "methods_and_checks": ["Each member is the first loss from one small, full layer, of a molecule from its better-held half (or of the nearest pairs, for a disulfide). A molecule's going back as it came is left out of the losses by heat. Which sorts were searched depends on what lies near those molecules, such as a proton of the face's, so a difference between members may be their packings' doing. A lower path, or another reaction altogether, may exist. Plane-wave PAW DFT on slabs in the DFT code. Learned potentials proposed the structures, r²SCAN+rVV10 converged them, and any other method is a single point on those. Energies have no zero-point terms. The fastest of the searched reactions is taken for each member, by transition-state theory at 250 °C and 10 Pa, so its sort can change along the series. No rate can exceed the gas's collisions with a site. A star marks what is bound to the surface, and an amorphous face is one small patch, whose sites may not be typical. A product can fall back until its by-product leaves, or until a further step uses it up, which is assumed to take a second. An H atom that splits off an arriving molecule on a metal is assumed not to return. This method's transition states missed our check against measurements: r²SCAN+rVV10 put 18 of 19, mostly of small molecules on silicon and metals, lower against the gas than experiments do, and was off by 0.38 eV on average (76% of their mean size, or 3.7 decades in a rate at 250 °C), and rev-vdW-DF2 by 0.30 eV (59%). A second check judged r²SCAN+rVV10's mean errors by pass marks that we fixed beforehand. Its measurements are mostly of small molecules, and its desorptions mostly of weakly bound ones, near 200 K. The 55 free-energy barriers to desorption from metals were 22% off, mostly too high, which passes, but is no better than guessing one value for all (rev-vdW-DF2 was 30% off, mostly too low, and misses). Without Au and Ag r²SCAN+rVV10's error is 32%, which would miss. The 31 on bare oxides and graphite were 18% off, which passes (rev-vdW-DF2 was 29% off, and misses). The 20 prefactors of desorption were 1.5 decades off, mostly too high, which only just passes, but is no better than guessing one value for all. The 16 free-energy barriers to a first reaction on metals were 26% off, mostly too low, which misses (rev-vdW-DF2 was 26% off, mostly too low, and misses). The 14 free-energy barriers to a layer's decomposition on metals were 51% off, mostly too high, which misses, and is no better than guessing one value for all (rev-vdW-DF2 was 50% off, and misses). The worst was four times too high, in a perfect layer that left its fragments no free site, and 3 more layers gave no value. The 10 chances that a precursor reacts at a collision were 4.2 decades off, too high in 8, which misses, and is no better than guessing one value for all (rev-vdW-DF2 was 4.0 decades off, too high in 8, and misses). About half of those references are our estimates from the dose that saturates a face, whereas the calculation is for its best site. The 12 chances that H₂ or CH₄ reacts at a collision with a metal were 1.6 decades off, too high in 12, which passes (rev-vdW-DF2 was 1.0 decades off, too high in 10, and passes). The 43 full layers' densities were 27% off, which misses. On metals the outcome was right for 42 of 43 molecules that react on heating, and 18 of 27 that leave whole, which misses. Another 5 of its slowest cases hadn't ended. No rate was checked for a precursor of Mo, Ru or Hf, on a native oxide, or for any precursor on a layer. These are calculated steps on ideal slabs, and no forecast of whether or where a film grows, even where the methods agree. A rule that we built on such steps called 22 of 50 published cases of selective deposition rightly (44%), where always saying “no selectivity” gets 25."], "members": [{"member": "Cu₂O(100) with 5.6 bridging OH per nm² (a model of copper's native oxide)", "note": "C₄H₁₀O₃P* + H₂ → BuPO₃H₂ + H*. A stretch of its way has no located saddle, and a higher one may lie there. ", "r²SCAN+rVV10": 1.52, "rev-vdW-DF2": 1.5, "optB88-vdW": 1.57, "HSE06-D3(BJ)": 1.63}, {"member": "Si(100)-(2×1), with one H on each dimer atom", "note": "C₄H₁₀O₃P* + H₂ → BuPO₃H₂ + H*. Its top is no saddle, but a structure on the way that stands in for one, so it's rough. An estimate of a top's vibrations is raised by 0.15 eV at 500 K, which is the median excess of the calculated ones in like losses. Our H-terminated Si(100) is taken to keep all its H, but a dimer's loss of H₂ costs only 2.2 eV on average in r²SCAN+rVV10. So a hot face has some bare dimers, whose reactions are left out, and can outweigh those that are given.", "r²SCAN+rVV10": 2.65, "rev-vdW-DF2": 2.57, "optB88-vdW": 2.61, "HSE06-D3(BJ)": 2.71, "ωB97M-V": 2.82}, {"member": "amorphous Al₂O₃ with 7.2 OH per nm²", "note": "C₄H₁₀O₃P* + H₂ → BuPO₃H₂ + H*. A stretch of its way has no located saddle, and a higher one may lie there. In r²SCAN+rVV10 its products lie 0.92 eV above that top, which can matter more to its rate. The layer is crowded, in that its weakest molecule gains 0.4 eV less than a lone one in r²SCAN+rVV10. Any one molecule's loss can relieve that, so a fast loss may only thin the layer.", "r²SCAN+rVV10": 1.84, "rev-vdW-DF2": 1.76, "optB88-vdW": 1.81, "HSE06-D3(BJ)": 1.83, "ωB97M-V": 1.96}, {"member": "amorphous MoO₃ with 4.1 OH per nm² (a model of molybdenum's native oxide)", "note": "C₄H₁₀O₃P* + H₂ → BuPO₃H₂ + H*. Its top is no saddle, but a structure on the way that stands in for one, so it's rough. An estimate of a top's vibrations is raised by 0.15 eV at 500 K, which is the median excess of the calculated ones in like losses. In r²SCAN+rVV10 its products lie 0.79 eV above that top, which can matter more to its rate. D3's coefficients for Mo switch near these structures, by a step of about 0.18 eV for each such atom, so HSE06-D3(BJ)'s values are less sure. The layer is crowded, in that its weakest molecule gains 0.4 eV less than a lone one in r²SCAN+rVV10. Any one molecule's loss can relieve that, so a fast loss may only thin the layer.", "r²SCAN+rVV10": 1.26, "rev-vdW-DF2": 1.22, "optB88-vdW": 1.31, "HSE06-D3(BJ)": 1.16, "ωB97M-V": 1.65}, {"member": "amorphous Ta₂O₅ with 4.7 OH per nm²", "note": "C₄H₁₀O₃P* + H₂ → BuPO₃H₂ + H*. In r²SCAN+rVV10 its products lie 1.98 eV above that top, which can matter more to its rate. The layer is crowded, in that its weakest molecule gains 0.7 eV less than a lone one in r²SCAN+rVV10. Any one molecule's loss can relieve that, so a fast loss may only thin the layer.", "r²SCAN+rVV10": 0.75, "rev-vdW-DF2": 0.67, "optB88-vdW": 0.7, "HSE06-D3(BJ)": 0.7, "ωB97M-V": 0.92}, {"member": "amorphous TiO₂ with 4.1 OH per nm²", "note": "C₄H₁₀O₃P* + H₂ → BuPO₃H₂ + H*. The path rises to its products with no saddle. Another proposed path, which might be lower, came to nothing in DFT. The layer is crowded, in that its weakest molecule gains 0.8 eV less than a lone one in r²SCAN+rVV10. Any one molecule's loss can relieve that, so a fast loss may only thin the layer."}, {"member": "amorphous WO₃ with 4.1 OH per nm² (a model of tungsten's native oxide)", "note": "C₄H₁₀O₃P* + H₂ → BuPO₃H₂ + H*. Another proposed path, which might be lower, came to nothing in DFT. In r²SCAN+rVV10 its products lie 0.40 eV above that top, which can matter more to its rate. D3's coefficients for W switch near these structures, by a step of about 0.13 eV for each such atom, so HSE06-D3(BJ)'s values are less sure.", "r²SCAN+rVV10": 2.11, "rev-vdW-DF2": 2.08, "optB88-vdW": 2.14, "HSE06-D3(BJ)": 2.1, "ωB97M-V": 2.35}, {"member": "bare Cu(111)", "note": "C₄H₁₀O₃P* + H₂ → BuPO₃H₂ + H*. Its saddle is very loose, or another motion's. In r²SCAN+rVV10 its products lie 0.74 eV above that top, which can matter more to its rate. Its cell is the wider one. The face has rearranged under the bound molecule, in that 3 of its Cu–O bonds parted. The binding includes that, and no barrier to it was searched for. The layer is crowded, in that its weakest molecule gains 0.6 eV less than a lone one in r²SCAN+rVV10. Any one molecule's loss can relieve that, so a fast loss may only thin the layer. ", "r²SCAN+rVV10": 0.9, "rev-vdW-DF2": 0.96, "optB88-vdW": 0.97}, {"member": "bare Mo(110)", "note": "C₄H₁₀O₃P* + H₂ → BuPO₃H₂ + H*. Another proposed path, which might be lower, came to nothing in DFT. A stretch of its way has no located saddle, and a higher one may lie there. Its cell is the wider one. The layer is crowded, in that its weakest molecule gains 1.9 eV less than a lone one in r²SCAN+rVV10. Any one molecule's loss can relieve that, so a fast loss may only thin the layer.", "r²SCAN+rVV10": 1.08, "rev-vdW-DF2": 1.14, "optB88-vdW": 1.25}, {"member": "bare Pt(111)", "note": "C₄H₁₀O₃P* + H₂ → BuPO₃H₂ + H*. Its saddle is very loose, or another motion's. In r²SCAN+rVV10 its products lie 1.00 eV above that top, which can matter more to its rate. Its cell is the wider one.", "r²SCAN+rVV10": 0.3, "rev-vdW-DF2": 0.38, "optB88-vdW": 0.42}, {"member": "bare TiN(100)", "note": "C₄H₁₀O₃P* + H₂ → BuPO₃H₂ + H*. A stretch of its way has no located saddle, and a higher one may lie there. Its cell is the wider one.", "r²SCAN+rVV10": 2.65, "rev-vdW-DF2": 2.6, "optB88-vdW": 2.65}, {"member": "bare cubic TaN(100), distorted", "note": "C₄H₁₀O₃P* + H₂ → BuPO₃H₂ + H*. Its top is the highest structure on the lowest way through all that DFT's search calculated, and may be no true saddle. In r²SCAN+rVV10 its products lie 2.01 eV above that top, which can matter more to its rate. Our TaN(100) has only three planes, which may be too few. ", "r²SCAN+rVV10": 1.57, "rev-vdW-DF2": 1.52, "optB88-vdW": 1.53}, {"member": "hydroxylated monoclinic ZrO₂(-111), with 4.5 bridging OH per nm²", "note": "C₄H₁₀O₃P* + H₂ → BuPO₃H₂ + H*. Its top has no imaginary vibration among the atoms that were moved, so it's very flat, or needs more of the face to move. Its saddle is very loose, or another motion's. Where a top has no imaginary vibration, its softest one is taken as the reaction's. In r²SCAN+rVV10 its products lie 0.66 eV above that top, which can matter more to its rate.", "r²SCAN+rVV10": 2.74, "rev-vdW-DF2": 2.6, "optB88-vdW": 2.69, "HSE06-D3(BJ)": 2.69, "ωB97M-V": 2.94}, {"member": "methylated amorphous SiO₂ (a model of SiOCH), with 2.8 Si–CH₃ and 1.4 OH per nm²", "note": "C₄H₁₀O₃P* + H₂ → BuPO₃H₂ + H*.", "r²SCAN+rVV10": 1.57, "rev-vdW-DF2": 1.5, "optB88-vdW": 1.66, "HSE06-D3(BJ)": 1.57, "ωB97M-V": 1.81}]}, {"quantity": "the fastest reaction's effective free-energy barrier G at 250 °C and 10 Pa, in eV, such that its rate for a site is (kT/h) exp(−G/kT)"}, {"quantity": "the fastest reaction's barrier from the bound molecule, in eV"}]}